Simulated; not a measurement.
{"formula": "CaAl2Si2O7(OH)2·H2O", "space_group": "Cmcm", "property": "Bader charges", "method": {"name": "r²SCAN, with Bader's analysis of the density", "program": "our DFT code", "known_error": "In our tests on over 100 crystals, our DFT code's and VASP's mean charges of an element differed by 0.01 e in the median, and by about 0.3 e at most, in perchlorates, where our DFT code's match a calculation with all the electrons."}, "notes": ["Sites are numbered by element in the order of the structure's list, and are given only where an element's atoms differ by 0.05 e or more.", "A Bader charge is not an oxidation state: in a salt it's usually smaller, and in an alloy it also counts how the atoms share the space.", "Our own script averages the atoms' charges, and gives any maximum of the density on a bond between two like atoms of a non-metal or metalloid to those atoms.", "The remaining notes are on the crystal's structure and ground state.", "The gap in r²SCAN is typically 20 to 30% too narrow, by our tests."], "structure": {"cell": {"a": 5.823, "b": 8.824, "c": 13.136}, "sites": [["Ca", "4c", 0, 0.1656, 0.25], ["Al", "8d", 0.25, 0.25, 0], ["H", "8f", 0, 0.0348, 0.5644], ["H", "8f", 0, 0.1645, 0.6882], ["Si", "8f", 0, 0.4826, 0.6327], ["O", "4c", 0, 0.4502, 0.25], ["O", "4c", 0, 0.8962, 0.25], ["O", "8f", 0, 0.1427, 0.552], ["O", "8f", 0, 0.3602, 0.0652], ["O", "16h", 0.2293, 0.3819, 0.6153]], "relaxed_in": "r²SCAN", "starting_structure": "a measured one from the Crystallography Open Database"}, "values": {"mean_charges_e": {"Ca": 1.67, "Al": 2.6, "H": 0.63, "Si": 3.32, "O": -1.6}, "charges_of_unlike_sites_e": {"O1": -1.7, "O2": -1.29, "O3": -1.49, "O4": -1.7, "O5": -1.66}, "mean_basin_volumes_Å3": {"Ca": 12.2, "Al": 3.2, "H": 1.5, "Si": 2.8, "O": 13.9}}, "ground_state": {"method": "r²SCAN", "program": "our DFT code", "energy_above_hull_meV_per_atom": 0, "magnetic_order": "none"}, "run_times": {"this_property": ["Our DFT code, r²SCAN single point with Bader charges (38 atoms, 147 k-points): 13 s on 16 vCPUs (AMD EPYC)."]}}